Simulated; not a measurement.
{"formula": "NdFeO3", "space_group": "Pnma", "property": "magnetic ordering temperature, exchange couplings and magnons", "method": {"name": "r²SCAN linear response, with a classical Monte Carlo", "program": "Our DFT code and UppASD 6.0.2", "known_error": "On insulators it came within a fifth of the measured ordering temperature for 10 of 16 in our first test, but within a quarter for only 3 of 11 in a second, where it gave 0.5 to 5 times the measured one."}, "notes": ["The spins are turned slightly, with all the electrons free to relax, and the energy is mapped on E = −Σ J e·e over pairs of unit vectors, so a positive J favours parallel spins.", "The magnons are from linear spin-wave theory without anisotropy.", "The response is on a k-mesh of 90 points, with 212 empty bands and a smearing of 0.05 eV.", "The response leaves out the U with which the crystal was relaxed.", "The Curie–Weiss temperature is much rougher than an ordering temperature, and can have the wrong sign where couplings compete.", "A coupling's neighbours are the number of such pairs that an atom of its first site has, on average.", "With the same couplings, quantum spins S would have mean-field and Curie–Weiss temperatures (S + 1)/S times as large as these classical ones.", "For Cr, Mn, Fe and Ni, r²SCAN's couplings are about 1.1 to 1.7 times too strong (judging by Alaei et al., arXiv:2504.15764). Classical spins order too low, which partly hides that in the temperature.", "The remaining notes are on the crystal's structure and ground state.", "Nd is calculated as trivalent, with its 4f electrons held in the core, so their moment and levels are left out. Its PAW file is pslibrary's, regenerated with an added f projector that was set by agreement with VASP.", "In our tests on oxides, the gap in r²SCAN with a U missed measured ones by 0.5 eV on average, and was about as often too wide as too narrow.", "r²SCAN+U can choose the wrong magnetic order, or give one to a crystal that really has none."], "values": {"neel_temperature_without_4f_moments_K": 640, "mean_field_temperature_without_4f_moments_K": 869, "curie_weiss_temperature_without_4f_moments_K": -803, "model_keeps_the_order": true, "magnon_bandwidth_meV": 100, "fastest_magnon_speed_km_per_s": 35, "mean_spins_with_what_they_induce_μB": {"Fe": 4.71}, "chief_couplings": [{"pair": "Fe–Fe", "distance_Å": 3.89, "neighbours": 2, "spins": "opposed", "J_meV": -34.7}, {"pair": "Fe–Fe", "distance_Å": 3.92, "neighbours": 4, "spins": "opposed", "J_meV": -36.1}, {"pair": "Fe–Fe", "distance_Å": 7.83, "neighbours": 4, "spins": "parallel", "J_meV": 1.4}]}, "structure": {"cell": {"a": 5.62, "b": 7.786, "c": 5.458}, "sites": [["Nd", "4c", 0.0526, 0.25, 0.4872], ["Fe", "4a", 0, 0, 0], ["O", "4c", 0.4758, 0.25, 0.5879], ["O", "8d", 0.2065, 0.5468, 0.7064]], "relaxed_in": "r²SCAN+U (U = 2.5 eV on Fe)", "starting_structure": "a measured one from the Crystallography Open Database"}, "measured": ["The measured magnetic order of its Fe atoms is antiferromagnetic, in a G-type pattern (quoted by Mihalik et al., Physical Review B, 2017).", "The measured Néel temperature of its Fe atoms is about 687 K, from the heat capacity (Parida et al., Journal of Solid State Chemistry, 2002).", "A real order can be non-collinear, or repeat over a longer distance than any of the few arrangements that are calculated."], "ground_state": {"method": "r²SCAN+U", "program": "our DFT code", "energy_above_hull_meV_per_atom": 0, "magnetic_order_without_4f_moments": "antiferromagnetic"}, "notes_on_the_results": {"notes": ["In this calculation it is an insulator. The 4f spins of Nd are left out, since those electrons are held in the core. So these results are for the other spins alone. In the real crystal the 4f spins couple to those, which can change the order, its temperature and its magnons, most where the other spins' own couplings are weak.", "All of one atom's couplings add up to: Fe +225 meV. In such a sum each counts as positive where it favours this order. The model fades them out between 7 and 14 Å, and each sum is of the faded ones, though the chief couplings are given whole. In the model, parallel spins lie 216 meV per spin above this order, with the structure held.", "In the model this order is stable against every small turn, so no spiral, canting or other order lies lower."]}, "run_times": {"this_property": ["Our DFT code, r²SCAN single point (20 atoms, 72 k-points, spin-polarised, light settings): 10 s on 16 vCPUs (AMD EPYC).", "Our DFT code, r²SCAN single point with exchange couplings (20 atoms, 90 k-points, spin-polarised): 4.1 min on 16 vCPUs (AMD EPYC).", "UppASD, classical Heisenberg Monte Carlo temperature scan with the model's ground state and spin waves (4 spins and 364 couplings per cell, supercells of some thousands of spins): 22 s on 16 vCPUs (Intel Xeon).", "Together these used 74 vCPU-minutes."]}}